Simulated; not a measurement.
{"formula": "Cu2MgO3", "space_group": "Pmmn", "property": "relaxed structure and formation energy", "method": {"name": "r²SCAN", "program": "dft", "known_error": "On oxides and halides in our tests, it missed measured formation enthalpies by 0.07 eV per atom and volumes by 1% on average. Its competing phases and elements may have used one too. Put on one zero, their energies agreed within 0.13 meV per atom in nine of ten, but about one magnetic run in fifty ended in another state."}, "notes": ["A learned potential took the relaxation's first steps, and DFT finished it. No distortion of lower symmetry was looked for, except any that an order of spins or orbitals brings, so the crystal may be unstable against one.", "The hull is built from a list of measured and predicted phases of these elements, in the same method. Most of those were relaxed by a learned potential and then loosely by DFT, which in a few left the potential's cell as it was.", "In our tests the cohesive energies of 22 transition metals missed by 0.4 eV per atom on average, and a compound carries its elements' errors in proportion.", "A label such as O1 counts that element's sites, in the structure's order.", "The formation energy is relative to fcc Cu, hcp Mg and O₂ molecules.", "Its gap is called direct or indirect in the zone of the magnetic cell, which is twice as large as the crystal's primitive cell and folds its bands.", "r²SCAN can choose the wrong magnetic order, or give one to a crystal that really has none."], "caution": "Some of these results are doubtful; see the notes after them.", "values": {"formation_energy_eV_per_atom": -1.47, "energy_above_hull_meV_per_atom": 35, "cohesive_energy_eV_per_atom": 4.47, "band_gap_eV": 1.33, "gap_is_direct": false, "least_direct_gap_eV": 1.38, "density_g_per_cm3": 5.54, "volume_Å3_per_atom": 9.96, "magnetic_order": "antiferromagnetic", "kind_of_order_is_decided_in_this_method": true, "net_moment_μB_per_formula_unit": 0.0, "dimensions_of_bonding": 3, "is_polar": false, "nearest_neighbours_Å": {"Cu–O": 1.91, "Mg–O": 2.02}, "neighbours": {"Cu": "5 O (4 at 1.91 to 2.01 and 1 at 2.55 Å) [1 more O at 2.88 Å]", "Mg": "6 O (2 at 2.02, 2 at 2.12 and 2 at 2.16 Å) [MgO₆ octahedron, angles 83 to 96°]", "O1": "4 Cu (2 at 1.91 and 2 at 2.55 Å) and 2 Mg at 2.02 Å", "O2": "3 Cu (1 at 1.93 and 2 at 2.01 Å) and 2 Mg at 2.12 and 2.16 Å"}, "shortest_distances_of_other_pairs_Å": {"Cu–Cu": 2.78, "Cu–Mg": 2.9, "Mg–Mg": 3.18}, "lowest_mixture_of_other_formulas": [{"formula": "CuO", "space_group": "C2/c", "share_of_atoms": 0.667, "formation_energy_eV_per_atom": -0.771, "structure_is_from": "the Materials Project"}, {"formula": "MgO", "space_group": "Fm-3m", "share_of_atoms": 0.333, "formation_energy_eV_per_atom": -2.973, "structure_is_from": "the Materials Project"}], "energy_above_that_mixture_meV_per_atom": 35}, "measured": ["Measured at an unlisted temperature: a = 4.000 Å, b = 9.350 Å and c = 3.190 Å (Drenkhahn and Müller-Buschbaum, Zeitschrift für anorganische und allgemeine Chemie, 1975; COD 2002199). The relaxed volume is 0.2% larger. In the measured cell, the relaxed fractional coordinates put every atom within 0.08 Å of its measured place.", "Measured: band gap 1.0 eV.", "Measured: volume 9.94 Å³/atom (diffraction)."], "structure": {"origin_choice": 2, "cell": {"a": 4.001, "b": 9.383, "c": 3.184}, "sites": [["Cu", "4e", 0.25, 0.5868, 0.1646], ["Mg", "2a", 0.25, 0.25, 0.3815], ["O", "2b", 0.25, 0.75, 0.5233], ["O", "4e", 0.25, 0.097, 0.8897]], "relaxed_in": "r²SCAN", "before_relaxation": {"source": "a measured one from the Crystallography Open Database", "space_group": "Pmmn", "origin_choice": 2, "cell": {"a": 4, "b": 9.35, "c": 3.19}, "sites": [["Cu", "4e", 0.25, 0.586, 0.18], ["Mg", "2a", 0.25, 0.25, 0.369], ["O", "2b", 0.25, 0.75, 0.547], ["O", "4e", 0.25, 0.094, 0.869]]}}, "notes_on_the_results": {"notes": ["Through its 5 O, Cu shares edges with 3 Cu and 4 Mg, and corners with 6 Cu (Cu–O–Cu 90 to 169°) and 2 Mg. Through its 6 O, Mg shares edges with 8 Cu and 2 Mg, and corners with 4 Cu and 2 Mg (Mg–O–Mg 163°).", "Learned potentials relaxed some other structures of this formula and put them higher, and DFT didn't calculate them. The nearest are in space groups Cmmm and P4/mmm, and are estimated to lie about 75 and 235 meV per atom higher.", "The relaxed crystal is itself among the listed phases, one from the Materials Project, and the Materials Project or the COD lists a sample in its space group.", "Without a U, the gap in r²SCAN of a compound with moments on an open d shell can be several times too narrow."]}, "run_times": {"relaxation_and_ground_state": ["r²SCAN single point, 9 runs (12 atoms): from 8 s (72 k-points, spin-polarised) to 20 s (240 k-points, spin-polarised, light settings) on 4 vCPUs (AMD EPYC), summing to 2.1 min.", "r²SCAN single point, 16 runs (spin-polarised): from 6 s (24 atoms, 120 k-points, light settings) to 17 s (24 atoms, 168 k-points) on 16 vCPUs (AMD EPYC), summing to 2.6 min.", "r²SCAN relaxation, 2 runs (spin-polarised): 12 s (24 atoms, 40 k-points, 6 steps) and 15 s (12 atoms, 324 k-points, 8 steps) on 16 vCPUs (AMD EPYC).", "r²SCAN single point with band energies, 3 runs (24 atoms, 168 k-points, spin-polarised): from 14 s (bands at 10 k-points) to 28 s (bands at 100 k-points) on 16 vCPUs (AMD EPYC), summing to 66 s.", "Together these used 74 vCPU-minutes."]}}